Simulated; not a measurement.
{"formula": "Ca3AuZn8", "space_group": "R3m", "property": "Mössbauer parameters", "of": {"nucleus": "197Au"}, "method": {"name": "r²SCAN", "program": "dft", "known_error": "Those of linear gold(I) were 11 to 38% too small, and those of square-planar gold(III) up to 1.9 mm/s off, most of all where the measured one is near zero."}, "notes": ["Spin–orbit coupling is left out, which can move the gradients at and beside Au. In our tests it moved some heavy elements' by next to nothing, and Bi's in Bi₂Se₃ by over half."], "values": {"sites": {"Au": {"isomer_shift_mm_per_s": null, "quadrupole_splitting_mm_per_s": 0.07, "Vzz_1e21_V_per_m2": 0.62, "asymmetry": 0, "Vzz_axis": "along c (towards a neighbouring Ca)"}}}, "structure": {"cell": {"a": 5.341, "c": 26.451}, "sites": [["Ca", "3a", 0, 0, 0], ["Ca", "3a", 0, 0, 0.1273], ["Ca", "3a", 0, 0, 0.5102], ["Au", "3a", 0, 0, 0.6296], ["Zn", "3a", 0, 0, 0.3154], ["Zn", "3a", 0, 0, 0.8181], ["Zn", "9b", 0.1672, 0.8328, 0.3977], ["Zn", "9b", 0.1673, 0.8327, 0.9005]], "relaxed_in": "r²SCAN", "starting_structure": "a calculated one from the Alexandria database"}, "ground_state": {"method": "r²SCAN", "program": "dft", "energy_above_hull_meV_per_atom": 108, "magnetic_order": "none"}, "notes_on_the_results": {"notes": ["The parameters are for atoms at rest. Velocities are for the γ ray of 77.3 keV. The splitting has the sign of eQVzz, for the ground level's tabulated quadrupole moment Q of +547 mb (Stone, IAEA, INDC(NDS)-0833, 2021).", "At Au the isomer shift comes out as +1.95 mm/s.", "By Löwdin's projections in the DFT code, Au's d orbitals hold 9.74 electrons, and dxy + dx²−y² − (dxz + dyz)/2 − dz² is 0.00, with z along the axis of Vzz. These counts move charge from anions to cations, so they compare only between sites with like neighbours, and to about 0.03 electron. A positive imbalance makes Vzz more positive, but uneven p orbitals, which aren't counted, often outweigh it.", "The isomer shift is against a source in Pt, from the density at the nucleus by a straight line that is fitted to the measured shifts of 12 sites. It misses those by nearly a fifth of their range, so the shift isn't given as a value."]}, "run_times": {"this_property": ["r²SCAN single point with electric field gradients (12 atoms, 864 k-points): 60 s on 4 vCPUs (Intel Xeon).", "r²SCAN single point with electric field gradients on a coarser k-mesh as a check (12 atoms, 500 k-points): 41 s on 4 vCPUs (Intel Xeon).", "r²SCAN single point (12 atoms, 500 k-points): 57 s on 4 vCPUs (Intel Xeon).", "Together these used 11 vCPU-minutes."]}}